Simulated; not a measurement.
{"formula": "Cr2RuN", "space_group": "R3m", "property": "magnetic ground state among collinear orders", "method": {"name": "r²SCAN", "program": "dft", "known_error": "On metals of V to Ni other than oxides and halides in our tests, it told rightly whether a magnet has a net moment or is an antiferromagnet in 82 of 96, made strong magnets' net moments 14% too large on average, and gave moments to 13 of 22 that have no magnetic order. Its competing phases and elements may have used any of our builds. Put on one zero, their energies agreed within 0.13 meV per atom in nine of ten, but about one magnetic run in fifty ended in another state."}, "notes": ["The moments are spins alone, and a site's is that within a sphere whose radius is about 0.4 of its atom's shortest bond.", "A label such as Cr1 counts that element's sites, in the structure's order.", "Plain r²SCAN's moments in the antiferromagnetic metals that we tested were about right where the measured ones are large, but 1 to 2 μB too high where those are about 2 μB or less. Plain r²SCAN also gives moments, small or large, to many metals that have no magnetic order.", "r²SCAN puts the magnetic metals Cr, Fe and Co too low in energy beside many of their compounds, so this crystal's energy above the hull may be too high."], "caution": "Some of these results are doubtful; see the notes after them.", "structure": {"cell": {"a": 2.757, "c": 19.9}, "sites": [["Cr", "3a", 0, 0, 0], ["Cr", "3a", 0, 0, 0.2114], ["Ru", "3a", 0, 0, 0.4408], ["N", "3a", 0, 0, 0.6042]], "relaxed_in": "r²SCAN", "starting_structure": "a calculated one from the Alexandria database"}, "values": {"magnetic_order": "antiferromagnetic", "kind_of_order_is_decided_in_this_method": true, "net_moment_μB_per_formula_unit": 0.0, "site_moments_μB": {"Cr1": [2.08, -2.08], "Cr2": [1.61, -1.61], "Ru": [0.09, -0.09]}, "list_of_orders": [{"order": "the ground state's order (spins opposed in 2/3 of the Cr1–Cr1 pairs at 2.76 Å, 1/3 of the Cr1–Cr2 pairs at 2.90 Å, all at 4.00 Å and all at 4.21 Å)", "energy_meV_per_magnetic_atom": -148}, {"order": "spins opposed in 2/3 of the Cr1–Cr1 pairs at 2.76 Å, 1/3 of the Cr1–Cr2 pairs at 2.90 Å, 2/3 at 4.00 Å and all at 4.21 Å", "energy_meV_per_magnetic_atom": -146}, {"order": "spins opposed in 2/3 of the Cr1–Cr1 pairs at 2.76 Å, 1/3 of the Cr1–Cr2 pairs at 2.90 Å, all at 4.00 Å and none at 4.21 Å", "energy_meV_per_magnetic_atom": -93}, {"order": "parallel spins (0.6 to 1.9 μB on Cr)", "energy_meV_per_magnetic_atom": 0}]}, "ground_state": {"method": "r²SCAN", "program": "dft", "energy_above_hull_meV_per_atom": 138}, "notes_on_the_results": {"notes": ["By their coarse meshes of k-points, the list's energies can be several meV off.", "Spins are opposed in 2/3 of the Cr1–Cr1 pairs at 2.76 Å and in 2/3 of the Cr2–Cr2 pairs at 2.76 Å. The spins form (012) layers 1.0 to 1.3 Å apart, two up and two down. The pairs that N bridges at over 140° are Cr–N–Cr at 4.00 Å (179°), all opposed.", "This is the lowest state found from 27 collinear starts. The list's distances and energies, per Cr, are from rougher runs with fewer k-points, on one structure close to the final one. With the two compared states relaxed and with the full k-points, this state lies 147 meV per Cr below parallel spins. The list leaves out further states, from −87 up.", "By our own fit to the orders' energies, the couplings compete. So a non-collinear order, which this search leaves out, may be lower.", "In its magnetic order, a distortion strains the crystal by up to 1.3% and shifts atoms by up to 0.06 Å, which is averaged out in the structure that is given. Before that averaging, Cr1 has 3 N (2 at 1.99 and 1 at 2.09 Å); Cr2 has 3 N (2 at 1.97 and 1 at 2.01 Å)."]}}